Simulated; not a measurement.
{"formula": "BaTiO3", "space_group": "R3m", "property": "point defect", "of": {"defect": "Dy on Ba's site"}, "method": {"name": "r²SCAN supercell at one k-point, searched from several starting structures in PBEsol, corrected for its size, and set against HSE06's band edges, with the energies of the states that are stable or nearly so from a larger supercell of 130 atoms, with the 4f electrons of Dy held in the core, as many as Dy³⁺ has", "program": "VASP 6.6.1, with our DFT code for the band edges and the permittivity, and pydefect 0.10.1 for the correction", "known_error": "This sort of defect wasn't checked systematically, but donors' levels deeper than 0.1 eV were 0.4 eV from measured ones on average, and anion vacancies' 0.6 eV; any level at which the 4f shell of Dy gains or loses an electron is missing, and so is any charge that needs one; formation energies were 0.5 eV off for Schottky and Frenkel pairs, nearly all in halides, and a like calculation of neutral oxygen vacancies was 0.8 eV off; those tests had no larger supercell."}, "notes": ["Charges from +1 to −1 were calculated, in a supercell of 60 atoms whose images lie 9.8 Å apart. There, at one mean-value k-point, away from Γ, VASP relaxed twelve defect structures with PBEsol, and then, with r²SCAN, the best at each charge that the defect held. A relaxation stops, often at its first step in the second functional, once it is predicted to gain under 4 meV more in the first or 8 meV in the second, and that gain is counted. One that runs out of steps may have up to 50 meV left. The size correction (after Kumagai and Oba) uses a static permittivity of 24 to 46 by axis.", "The 4f electrons of Dy are held in the core, so any band edge, level or trapping that they would bring is left out.", "Places off the site weren't searched at a charge of +1, and so small an ion may lie lower at one. Only the nearest neighbours are listed, so longer bonds may be left out. In such a compound of Ti, HSE06's gap may be too wide as well as too narrow, and the levels' depths err with it. The edges' error also passes into the formation energies of charged states, and of those with a shallow or localised carrier.", "The remaining notes are on the crystal's structure and ground state.", "The gap in r²SCAN is typically 20 to 30% too narrow, by our tests."], "caution": "Some of these results are doubtful; see the notes after them.", "values": {"host_band_gap_eV": 3.96, "stable_charges": [1, 0], "further_charges_may_be_stable": true, "transition_levels": [{"charges": "+1/0", "above_valence_band_eV": null, "below_conduction_band_eV": null}], "formation_energy_with_fermi_level_at_valence_band_top_eV": {"+1": -2.91, "0": null}, "formation_energy_with_fermi_level_in_mid_gap_eV": -0.93, "growth_for_these_energies": {"favours_the_defect": "most", "chemical_potentials_from_elements_at_0_K_eV": {"Dy": -2.26, "Ba": -1.41}, "in_equilibrium_with": ["solid TiO from the Materials Project", "solid Dy₂TiO₅ from the Materials Project"]}, "unpaired_electrons_outside_4f_shells": {"+1": 0, "0": 1}}, "structure": {"cell": {"a": 5.68, "c": 6.994}, "sites": [["Ba", "3a", 0, 0, 0], ["Ti", "3a", 0, 0, 0.4865], ["O", "9b", 0.1635, 0.8365, 0.3496]], "relaxed_in": "r²SCAN", "starting_structure": "a measured one from the Crystallography Open Database"}, "ground_state": {"method": "r²SCAN", "program": "our DFT code", "energy_above_hull_meV_per_atom": 0, "magnetic_order": "none"}, "notes_on_the_results": {"notes": ["Aligned by the mean electrostatic potential, HSE06's valence-band top lies 0.71 eV below r²SCAN's, and its conduction-band bottom 0.42 eV above r²SCAN's, whose gap is 2.82 eV with the supercell's settings. Unless it is said below, a deep level stays put while those edges move, so its depth changes by that edge's shift.", "With r²SCAN, VASP also relaxed the states that are stable or nearly so in a larger supercell, of 130 atoms whose images lie 12.7 Å apart, and corrected them likewise. That changed their energies by 0.00 eV at +1, +0.15 eV at 0 with the electron trapped and +0.10 eV at 0 with the electron trapped in another way. The results include those changes, while the structures, the relaxation that follows a capture and any other state's energy are the first cell's. Counting from the valence-band top, the first cell alone gave (+1/0) at 3.63 eV. Not all of that is settled. A still larger cell might move (+1/0) by up to as much again, either way.", "It isn't known whether the defect can turn negative.", "At a charge of +1, it has 9 O at 2.27 to 2.92 Å, where Ba had 12 O at 2.78 to 2.93 Å, and lies 0.4 Å off the site. At a charge of 0 the defect has the localised electron. 49% of its orbital is on one Ti, with 27% in all on three more Ti nearby. The first Ti's 6 bonds to O, of 1.87 to 2.20 Å, change by between −0.07 and +0.19 Å. Farther out, one Dy at 3.62 Å moves most, by 0.37 Å.", "The following capture's numbers are only for information, and aren't settled, since the energy of one of its two charges isn't. At a charge of 0 the defect can capture a hole from the valence-band top, which frees 3.78 eV. The atoms then move, by 5.1 amu^½ Å in mass-weighted distance, and give 0.51 eV to phonons, so the emission peaks at 3.27 eV. Of that relaxation, 0.29 eV is the correction for the cell's size, mostly for the ions' polarisation beyond it. The motion and its forces are only those within the cell. By the forces that set off that motion, the phonons' mean energy is 71 meV, and so the Huang–Rhys factor is 7.2. That makes the band 0.45 eV wide at half its height in the cold, and 0.48 eV at 300 K. The two states' parabolas cross 5.3 eV up, which is the classical barrier to capture without light. Any error in HSE06's gap passes into these energies.", "At a charge of 0 the electron is loosely trapped. In our tests such ones came out up to 1.1 eV deeper than in HSE06, so that charge's energy and levels aren't settled.", "These numbers aren't settled, and are only for information. With the Fermi level at the valence-band top, the formation energy came out at 0.87 eV at a charge of 0. A localised carrier's energy is from an orbital of the distorted cell without it, and moves with its band edge from r²SCAN to HSE06. Counted from the valence-band top, the runs put the level (+1/0) at 3.78 eV.", "O₂ is taken as no richer than at 1000 K and 1 bar, and all else is at 0 K. With the Fermi level less than 2.91 eV above the valence-band top its energy is below zero, so it would form until it had pushed the Fermi level back."]}, "run_times": {"this_property": ["Our DFT code, r²SCAN single point, 2 runs (5 atoms): 6 s (128 k-points) and 8 s (9×9×9 k-mesh) on 4 vCPUs (AMD EPYC).", "Our DFT code, HSE06 single point with band energies (5 atoms, 128 k-points, bands at 2 k-points): 14 s on 16 vCPUs (AMD EPYC).", "Our DFT code, r²SCAN single point with band energies (5 atoms, 250 k-points, bands at 4 k-points): 6 s on 4 vCPUs (AMD EPYC).", "Our DFT code, r²SCAN DFPT Γ-point phonons, permittivity and Born charges with their ground state (5 atoms, 128 k-points, 128-point k-mesh for the density and further k-points of its own for the field's response): 19 s on 4 vCPUs (AMD EPYC).", "pydefect, finite-size charge corrections, 21 runs: 1 to 4 s each on 4 vCPUs, summing to 53 s.", "Its runs, timed or not, include those on the perfect crystal, and any on an element, but not those behind its hull of competing phases."]}}